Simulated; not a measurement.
{"formula": "H2ICl2", "space_group": "C2/c", "property": "plasma frequency and Fermi velocity", "method": {"name": "r²SCAN+rVV10", "program": "The DFT code and BoltzTraP2 26.3.1", "known_error": "In our tests on 28 metals, its plasma frequencies missed the measured ones by 13% in the median and were mostly too high, most of all in the magnets Fe and FeSn, at 1.7 and 2.6 times the measured."}, "caution": "Some of these results are doubtful; see the notes after them.", "values": {"plasma_frequency_eV": null, "rms_fermi_velocity_1e5_m_per_s": null, "resistivity_times_mean_free_path_1e-16_ohm_m2": null}, "structure": {"cell": {"a": 11.764, "b": 8.848, "c": 5.566, "beta": 116}, "sites": [["H", "8f", 0.1574, 0.0342, 0.3873], ["I", "4e", 0, 0.5454, 0.25], ["Cl", "8f", 0.1505, 0.1261, 0.1985]], "relaxed_in": "r²SCAN+rVV10", "starting_structure": "a calculated one from the Alexandria database"}, "ground_state": {"method": "r²SCAN+rVV10", "program": "dft", "energy_above_hull_meV_per_atom": 43, "magnetic_order": "none"}, "notes_on_the_results": {"notes": ["The sums over the Fermi surface are at 300 K, without spin–orbit coupling. The plasma frequency is Drude's, unscreened. All electrons are taken to have one mean free path λ, which isn't calculated. Correlations that make electrons heavier are left out. The figures below failed a check, so they are only a guide, and aren't given as values.", "The plasma frequency is 1.29 eV along c, 0.02 along b and 0.01 normal to the bc plane, with a root mean square of 0.74. The root-mean-square velocity is 5.27 × 10⁵ m/s. On their own k-mesh, these sums have 0.020 states per eV and atom at the Fermi level.", "The resistivity times λ is 188 × 10⁻¹⁶ Ω m² along c, over 100000 along b and over 100000 normal to the bc plane, with a harmonic mean of 565. A product of over 999 isn't given as a value, since it is only rough, and the k-mesh's noise can make it far too low.", "These figures aren't settled: between the two densest k-meshes that were used, the lowest, the middle and the highest plasma frequency differ by 0.41, 0.33 and 0.62 eV, and their root mean square by 54%.", "These figures fail our check of the slopes at some points, where the interpolated ones are about 53% too shallow.", "The remaining notes are on the crystal's structure and ground state.", "The ground state's bands, in r²SCAN+rVV10, touch or overlap only slightly, and that functional can close a real gap."]}, "run_times": {"this_property": ["r²SCAN+rVV10 single point with band energies, 17 runs (10 atoms, 180 k-points): from 6 s (bands at 84 k-points) to 73 s (bands at 2,444 k-points) on 16 vCPUs, summing to 8.9 min.", "BoltzTraP2, band interpolation and Boltzmann transport, 4 runs (10 atoms, 2 bands): from 3 s (84 irreducible k-points) to 13 s (1,732 irreducible k-points) on 4 vCPUs (AMD EPYC), summing to 22 s.", "BoltzTraP2, band interpolation and Boltzmann transport, 2 runs (10 atoms, 2 bands): 47 s (4,888 irreducible k-points) and 12 min (14,814 irreducible k-points) on 32 vCPUs.", "Together these used 9.4 vCPU-hours."]}}